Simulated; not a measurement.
{"title": "C₂H₅* → H* + C₂H₄(g), at two bonded surface atoms (Ga–C₂H₅ and bare Sb) on GaSb(110)", "sort": "β-hydride elimination", "process": "epitaxy on GaSb from the vapour, or its doping, pretreatment or contamination", "equation": "C₂H₅* → H* + C₂H₄(g)", "surface": "GaSb(110): unreconstructed, and the face of cleavage rather than the usual one of growth. It is clean but for the reacting site. The site is two bonded surface atoms (Ga and Sb), of which the first bears C₂H₅ and the second nothing. In the equation, * marks a group on the surface.", "series": [{"series": "β-hydride elimination, as the crystal changes (reaction: C₂H₅* → H* + C₂H₄(g); face: (110); cover of the other sites: none; site: two bonded surface atoms; other atom's group: nothing)", "what_changes": "the crystal", "here": "GaSb, at two bonded surface atoms (Ga–C₂H₅ and bare Sb)"}, {"series": "β-hydride elimination, as the reaction changes (crystal: GaSb; face: (110); cover of the other sites: none; site: two bonded surface atoms; other atom's group: nothing)", "what_changes": "the reaction", "here": "C₂H₅* → H* + C₂H₄(g), at two bonded surface atoms (Ga–C₂H₅ and bare Sb)"}], "method": {"slab": "The slab has 5 atomic layers, and was built at the bulk's r²SCAN+rVV10 lattice constants. Its lowest layer is held, as is the underside's ending of H. The top's reconstruction and cover were chosen, and weren't tested against others. For this record DFT relaxed all but the 24 held atoms of the slab's 79 (Ga₃₀Sb₃₀C₂H₁₇), in a periodic cell of 12.95 by 12.21 Å at 90° (1.58 nm²) that is 27.5 Å high.", "dft": "Plane-wave PAW DFT in our DFT code, with a cutoff of 510 eV (around which the plane waves fade out), a 2×2 mesh of k-points shifted from Γ by 0.5 and 0.5 of a step, Gaussian smearing of 0.02 eV and a dipole correction. Each gas is one molecule in a box, at the same cutoff. Structures were converged on r²SCAN+rVV10's own forces, to 0.03 eV/Å unless a doubt says otherwise, by our optimiser, in which a learned potential only chooses the next point. Each energy is then a single point with a search for lower electronic states, magnetic ones included. The values in HSE06-D3(BJ), rev-vdW-DF2 and RPBE are such single points on r²SCAN+rVV10's structures, and not those methods' own minima or saddles. RPBE has no dispersion term, so can put a state that dispersion binds, as it does a large adsorbed molecule, far too high.", "search": "Paths were searched with the potential PET-MAD (PET-MAD-S 1.6, learned from r²SCAN without spin), with D3(BJ) added. From 4 choices of reacting atoms it relaxed 98 poses with the bonds half made, tried to climb from 10 of them to saddles, and drove the bonds from 10 other starts, and found 7 paths, repeats included. The choices were of these sorts: the group's β H atom goes to the Ga atom that bore the alkyl; the group's β H atom goes to a surface Sb atom that is bonded to its site; the group's β H atom goes to a surface Sb atom that is three or more bonds from its site. 2 of the lowest paths were then tried in DFT. The record gives one that runs downhill from the gas if there is one, and otherwise the lowest, preferring those without side reactions. Each saddle has a negative curvature in DFT, and was followed down on both sides. A lower path, or another reaction altogether, may exist.", "zero_point_terms": "They are harmonic, from the vibrations of 15 atoms at and around the reacting bonds, with all the others held. Each is for r²SCAN+rVV10's own states, and needn't suit a method whose value is between others.", "warnings": "The optimiser's points go through the program's interface for dynamics, which can warn of a trajectory's energy whenever the search jumps to an unrelated structure. A real change of electronic state at a given structure shows against its single point, and is then listed as a doubt."}, "known_errors": ["Too few measurements were found to check this sort of step. Against 2 barriers to ethylene's leaving from ethyl groups on Si(001), with and without Ge, with zero-point terms added and the lowest of our mechanisms for each, r²SCAN+rVV10 was off by 0.06 eV on average (3% of their mean size), and too high in 1. On the same structures the error was 0.17 eV (9%) in HSE06-D3(BJ), 0.16 eV (8%) in rev-vdW-DF2, 0.59 eV (31%) in RPBE. Both references rest on desorption peaks with an assumed prefactor, and are uncertain by about 15%.", "In 94 random steps of this kind, a second search with two to four times the tries found a path more than 0.1 eV lower, or one with no barrier, in 6, where barriers averaged 1.0 eV. Six slower ones hadn't ended, and neither search can find a mechanism that wasn't among its routes.", "On our structures, mostly of non-metals, VASP's single points repeated 133 of r²SCAN+rVV10's barriers to 0.008 eV on average (1% of their mean size), and 159 reaction energies to 0.012 eV (1%). A finer k-mesh moved such values by under 0.01 eV on average (under 1%), and by 0.17 eV at most.", "Energies are electronic ones, extrapolated to no smearing, with no zero-point, thermal or entropy terms and no spin–orbit coupling. They hold for this slab and coverage, and the slab's size wasn't varied for this case."], "doubts": ["Some of these results are doubtful; see the notes after them."], "reacting_bonds": {"site_and_mechanism": "the group's β H atom goes to a surface Sb atom that is three or more bonds from its site", "bonds_to_form": ["H75–Sb10"], "bonds_to_break": ["C74–H75"], "bonds_free_to_break_or_stay": ["Ga8–C74", "Ga8–C73"]}, "outcome": "One saddle was found on the path. The path's largest rise is from the surface before the step to the products apart.", "values": [{"quantity": "barrier", "definition": "The energy of the saddle less that of the surface before the step.", "eV": {"r²SCAN+rVV10": 1.82, "HSE06-D3(BJ)": 1.75, "rev-vdW-DF2": 1.89, "RPBE": 1.97}, "agreement": "The slab's 3 methods with dispersion span 0.14 eV, or 8% of r²SCAN+rVV10's value.", "zero_point_term_to_add_eV": {"r²SCAN+rVV10": -0.2}}, {"quantity": "reverse barrier", "definition": "The energy of the saddle less that of the path's end.", "eV": {"r²SCAN+rVV10": 0.07, "HSE06-D3(BJ)": 0.08, "rev-vdW-DF2": 0.05, "RPBE": 0.06}, "agreement": "The slab's 3 methods with dispersion span 0.03 eV.", "zero_point_term_to_add_eV": {"r²SCAN+rVV10": -0.01}}, {"quantity": "largest rise", "definition": "Each method's own largest rise from one state to a later one, between the reactants and the products, among the states that it calculated. In r²SCAN+rVV10 it's from the surface before the step to the products apart.", "eV": {"r²SCAN+rVV10": 2.1, "HSE06-D3(BJ)": 2.07, "rev-vdW-DF2": 1.94, "RPBE": 1.97}, "agreement": "The slab's 3 methods with dispersion span 0.16 eV, or 8% of r²SCAN+rVV10's value.", "zero_point_term_to_add_eV": {"r²SCAN+rVV10": -0.19}}, {"quantity": "reaction energy", "definition": "The energy of the products apart less that of the surface before the step. It's negative where the step releases energy. The surface after was relaxed from this path's end, and may not be in its lowest form.", "eV": {"r²SCAN+rVV10": 2.1, "HSE06-D3(BJ)": 2.07, "rev-vdW-DF2": 1.94, "RPBE": 1.56}, "agreement": "The slab's 3 methods with dispersion agree on the sign, and span 0.16 eV, or 8% of r²SCAN+rVV10's value. RPBE, without dispersion, has the same sign as r²SCAN+rVV10.", "zero_point_term_to_add_eV": {"r²SCAN+rVV10": -0.19}}, {"quantity": "reaction energy to the lowest product found", "definition": "The same equation's energy, to the lowest product of a separate search over sites and conformers, which a learned potential proposed and DFT relaxed. No path to that product was calculated. This case's series take this value. Its route or site, before it relaxed: the group's β H atom goes to the Ga atom that bore the alkyl. In it Ga8 is bonded to H76, Sb20, Sb5 and Sb4; H76 is bonded to Ga8.", "eV": {"r²SCAN+rVV10": 1.51, "HSE06-D3(BJ)": 1.63, "rev-vdW-DF2": 1.37, "RPBE": 0.99}, "agreement": "The slab's 3 methods with dispersion agree on the sign, and span 0.26 eV, or 17% of r²SCAN+rVV10's value. RPBE, without dispersion, has the same sign as r²SCAN+rVV10."}, {"quantity": "reaction energy before anything leaves", "definition": "The energy of the path's end less that of the surface before the step.", "eV": {"r²SCAN+rVV10": 1.75, "HSE06-D3(BJ)": 1.67, "rev-vdW-DF2": 1.84, "RPBE": 1.92}, "agreement": "The slab's 3 methods with dispersion agree on the sign, and span 0.17 eV, or 10% of r²SCAN+rVV10's value. RPBE, without dispersion, has the same sign as r²SCAN+rVV10.", "zero_point_term_to_add_eV": {"r²SCAN+rVV10": -0.19}}, {"quantity": "desorption energy of what leaves", "definition": "The energy of the products apart less that of the path's end. It includes the surface's relaxation afterwards, and no barrier to it was searched for.", "eV": {"r²SCAN+rVV10": 0.35, "HSE06-D3(BJ)": 0.4, "rev-vdW-DF2": 0.1, "RPBE": -0.36}, "agreement": "The slab's 3 methods with dispersion agree on the sign, and span 0.30 eV, or 86% of r²SCAN+rVV10's value. RPBE, without dispersion, has the opposite sign to r²SCAN+rVV10.", "zero_point_term_to_add_eV": {"r²SCAN+rVV10": 0.0}}], "rate_constants": {"about": "log₁₀ of rates in s⁻¹ over one saddle at one site, by harmonic transition-state theory. Each takes its method's energies, and r²SCAN+rVV10's quantum vibrations of the atoms that the zero-point terms cover, with those under 50 cm⁻¹ raised to that. The spread is that of the methods with dispersion. It isn't the whole error, since tunnelling, other paths, anharmonic motion and the other atoms' entropy are left out. None is given where a barrier is too low for the theory, or from a molecule that the method binds by under 3kT. They haven't been checked against measurements, and aren't rates of growth or etching.", "tables": [{"of": "From the surface before the step over the saddle. The products lie above this saddle, so the whole step can be far slower.", "rates": [{"celsius": 400, "log10_per_second": {"r²SCAN+rVV10": 0.1, "HSE06-D3(BJ)": 0.6, "rev-vdW-DF2": -0.5, "RPBE": -1.1}, "spread_in_decades": 1.1}, {"celsius": 550, "log10_per_second": {"r²SCAN+rVV10": 2.4, "HSE06-D3(BJ)": 2.8, "rev-vdW-DF2": 1.9, "RPBE": 1.4}, "spread_in_decades": 0.9}, {"celsius": 700, "log10_per_second": {"r²SCAN+rVV10": 4.0, "HSE06-D3(BJ)": 4.3, "rev-vdW-DF2": 3.6, "RPBE": 3.2}, "spread_in_decades": 0.7}]}, {"of": "Backwards from the path's end over the saddle. The molecule can desorb instead, so this doesn't rank gases by how readily they react.", "rates": [{"celsius": 400, "log10_per_second": {"r²SCAN+rVV10": 11.7, "HSE06-D3(BJ)": 11.6, "rev-vdW-DF2": null, "RPBE": null}}, {"celsius": 550, "log10_per_second": {"r²SCAN+rVV10": 11.8, "HSE06-D3(BJ)": 11.7, "rev-vdW-DF2": null, "RPBE": null}}, {"celsius": 700, "log10_per_second": {"r²SCAN+rVV10": 11.8, "HSE06-D3(BJ)": 11.8, "rev-vdW-DF2": null, "RPBE": null}}]}]}, "notes": ["HSE06-D3(BJ)'s values are less sure, since the program warned of the surface before the step (gap may close)."], "states": {"about": "All of these are r²SCAN+rVV10's, unless a key names another method. An atom's number is its place in the cell, and a bonded neighbour is any atom within about 1.3 times the sum of the covalent radii, which at a saddle can be a mere contact. Energies count from the surface before the step, with any arriving gas far away. An imaginary wavenumber is from DFT's curvature along a direction that the optimiser's model gave, so its size is a lower limit. Stiff vibrations are the harmonic ones above 1300 cm⁻¹, of the atoms around the reacting bonds alone. Atoms' moments are Hirshfeld's. A slab's gap and edges are those of the whole thin slab at its k-points, surface states and underside included, so they aren't the material's own. Those points omit Γ, so they can overstate even the slab's gap, and serve only to compare states. Where a molecule has no bound empty level, its LUMO is a state of its box. The dipole is the whole cell's, and is positive where its positive end is on top.", "in_order": [{"state": "the surface before the step", "is": "a minimum", "energy_eV": 0.0, "lengths_Å": {"H75–Sb10": 5.46, "C74–H75": 1.09, "Ga8–C74": 2.95, "Ga8–C73": 1.99}, "bonded_neighbours_Å": {"Ga8": "C73 1.99, Sb20 2.67, Sb5 2.69, Sb4 2.69", "Sb10": "Ga1 2.62, Ga2 2.62, Ga22 2.67", "C73": "H79 1.09, H78 1.09, C74 1.52, Ga8 1.99", "C74": "H77 1.09, H76 1.09, H75 1.09, C73 1.52", "H75": "C74 1.09"}, "bader_charges_e": {"Ga8": 0.64, "Sb10": -0.28, "C73": -0.33, "C74": 0.05, "H75": -0.01}, "moments_muB": {"cell": 0.99, "Sb4": 0.11}, "gap_eV": {"r²SCAN+rVV10": 0.07, "HSE06-D3(BJ)": 0.16}, "band_edges_from_the_vacuum_eV": {"HSE06-D3(BJ)": {"highest_filled": -5.23, "lowest_empty": -5.07}}, "dipole_e_Å": -0.09}, {"state": "the path's start", "is": "a minimum", "energy_eV": 0.01, "lengths_Å": {"H75–Sb10": 3.78, "C74–H75": 1.09, "Ga8–C74": 2.97, "Ga8–C73": 2.0}}, {"state": "the saddle", "is": "a saddle", "energy_eV": 1.82, "lengths_Å": {"H75–Sb10": 1.76, "C74–H75": 2.04, "Ga8–C74": 3.08, "Ga8–C73": 2.08}, "angles_deg": {"C74–H75–Sb10": 157}, "imaginary_wavenumber_per_cm": 90, "stiff_vibrations_per_cm": [1427, 1462, 1496, 2998, 3084, 3123, 3218], "bonded_neighbours_Å": {"Ga8": "C73 2.08, Sb20 2.66, Sb4 2.68, Sb5 2.70", "Sb10": "H75 1.76, Ga2 2.65, Ga1 2.67, Ga22 2.68", "C73": "H79 1.09, H78 1.10, C74 1.44, Ga8 2.08", "C74": "H77 1.08, H76 1.08, C73 1.44", "H75": "Sb10 1.76"}, "bader_charges_e": {"Ga8": 0.59, "Sb10": -0.09, "C73": -0.28, "C74": -0.09, "H75": -0.18}, "moments_muB": {"cell": 1.0, "C74": 0.48}, "gap_eV": {"r²SCAN+rVV10": 0.77, "HSE06-D3(BJ)": 1.14}, "dipole_e_Å": 0.13}, {"state": "the path's end", "is": "a minimum", "energy_eV": 1.75, "lengths_Å": {"H75–Sb10": 1.7, "C74–H75": 2.71, "Ga8–C74": 2.98, "Ga8–C73": 2.08}, "stiff_vibrations_per_cm": [1432, 1481, 1972, 3018, 3087, 3136, 3232], "bonded_neighbours_Å": {"Ga8": "C73 2.08, Sb4 2.69, Sb5 2.69, Sb20 2.69", "Sb10": "H75 1.70, Ga1 2.65, Ga2 2.67, Ga22 2.69", "C73": "H79 1.09, H78 1.09, C74 1.43, Ga8 2.08", "C74": "H77 1.08, H76 1.08, C73 1.43", "H75": "Sb10 1.70"}, "bader_charges_e": {"Ga8": 0.57, "Sb10": -0.02, "C73": -0.27, "C74": -0.09, "H75": -0.26}, "moments_muB": {"cell": 1.0, "C74": 0.53}, "gap_eV": {"r²SCAN+rVV10": 0.4, "HSE06-D3(BJ)": 0.76}, "dipole_e_Å": 0.06}, {"state": "the surface after the step", "is": "a minimum", "lengths_Å": {"H75–Sb10": 1.7}, "stiff_vibrations_per_cm": [1941], "bonded_neighbours_Å": {"Ga8": "Sb20 2.67, Sb5 2.68, Sb4 2.68", "Sb10": "H75 1.70, Ga1 2.66, Ga2 2.67, Ga22 2.69", "H75": "Sb10 1.70"}, "bader_charges_e": {"Ga8": 0.2, "Sb10": -0.01, "H75": -0.27}, "moments_muB": {"cell": 1.0, "Ga8": 0.45}, "gap_eV": {"r²SCAN+rVV10": 0.48, "HSE06-D3(BJ)": 0.69}, "band_edges_from_the_vacuum_eV": {"r²SCAN+rVV10": {"highest_filled": -4.17, "lowest_empty": -3.7}, "HSE06-D3(BJ)": {"highest_filled": -4.18, "lowest_empty": -3.48}}, "dipole_e_Å": 0.06}, {"state": "the leaving gas", "is": "a molecule of C₂H₄", "stiff_vibrations_per_cm": [1383, 1472, 1685, 3122, 3139, 3196, 3226], "bonded_neighbours_Å": {"C73": "H78 1.08, H79 1.08, C74 1.32", "C74": "H76 1.08, H77 1.08, C73 1.32"}, "bader_charges_e": {"C73": -0.03, "C74": -0.03}, "homo_lumo_gap_eV": {"r²SCAN+rVV10": 6.24, "HSE06-D3(BJ)": 7.1}}]}, "structures": {"about": "Positions in Å of the reacting groups and the atoms that hold them, with the vacuum along +z. The slab is periodic in its plane, so two bonded atoms may be printed a cell apart. The minima and saddles are r²SCAN+rVV10's.", "the path's start": "Ga1 0.00 11.69 15.50; Ga2 4.32 11.70 15.51; Sb4 2.20 4.40 16.22; Sb5 6.43 4.37 16.24; Ga8 4.33 6.04 16.15; Sb10 2.16 10.41 16.26; Sb20 4.32 7.48 13.90; Ga22 2.21 9.08 13.94; C73 4.32 7.25 17.74; C74 3.16 7.02 18.70; H75 2.20 7.17 18.21; H76 3.17 6.01 19.11; H77 3.20 7.72 19.55; H78 5.28 7.12 18.25; H79 4.30 8.27 17.35", "the saddle": "Ga1 -0.21 11.73 15.52; Ga2 4.53 11.77 15.49; Sb4 2.18 4.31 16.33; Sb5 6.41 4.28 16.30; Ga8 4.29 5.95 16.11; Sb10 2.19 10.60 15.86; Sb20 4.32 7.48 13.93; Ga22 2.20 9.01 13.71; C73 4.48 7.01 17.89; C74 3.57 8.08 18.23; H75 2.49 9.26 16.96; H76 2.61 7.86 18.66; H77 3.96 9.08 18.36; H78 4.36 6.14 18.54; H79 5.52 7.32 17.87", "the path's end": "Ga1 -0.28 11.85 15.47; Ga2 4.54 11.81 15.52; Sb4 2.21 4.26 16.34; Sb5 6.50 4.17 16.27; Ga8 4.38 5.83 16.14; Sb10 2.11 10.75 15.80; Sb20 4.33 7.45 14.00; Ga22 2.20 8.98 13.77; C73 4.66 6.85 17.94; C74 3.72 7.88 18.19; H75 2.01 9.70 17.13; H76 2.73 7.67 18.59; H77 3.94 8.91 17.93; H78 4.60 5.99 18.61; H79 5.69 7.19 17.84"}, "notes_on_the_results": {"doubts": ["The program warned of the lowest product in HSE06-D3(BJ) (gap may close).", "This path's product lies 0.6 eV above the lowest that was found in r²SCAN+rVV10, so the rise to it is this path's alone, and the step's may be far lower."]}, "run_times": ["relaxations with the learned potential PET-MAD and D3(BJ) (79 atoms): 30 s on 8 vCPUs (AMD EPYC).", "search for the step's paths with the learned potential PET-MAD and D3(BJ) (79 atoms): 1,941 s on 16 vCPUs (AMD EPYC).", "r²SCAN+rVV10 relaxation in our DFT code, with the learned potential PET-MAD choosing the steps, 4 runs (73 to 79 atoms): 273 to 1,180 s each on 16 vCPUs (AMD EPYC, Intel Xeon).", "r²SCAN+rVV10 single point in our DFT code, with a search for lower electronic states, 7 runs (73 to 79 atoms): 183 to 1,217 s each on 16 vCPUs (AMD EPYC, Intel Xeon).", "r²SCAN+rVV10 search for saddles and their ends in our DFT code, with the learned potential PET-MAD choosing the steps (79 atoms): 2,964 s on 16 vCPUs (AMD EPYC).", "search for the lowest product with the learned potential PET-MAD and D3(BJ) (79 atoms): 195 s on 16 vCPUs (AMD EPYC).", "r²SCAN+rVV10 relaxation of a molecule in our DFT code, with the learned potential PET-MAD choosing the steps (6 atoms): 26 s on 8 vCPUs (AMD EPYC).", "r²SCAN+rVV10 single point of a molecule in our DFT code, with a search for lower electronic states (6 atoms): 58 s on 8 vCPUs (Intel Xeon).", "rev-vdW-DF2 single point in our DFT code, with a search for lower electronic states, 2 runs (73 to 79 atoms): 316 to 825 s each on 16 vCPUs (Intel Xeon).", "RPBE single point in our DFT code, with a search for lower electronic states, 2 runs (73 to 79 atoms): 203 to 730 s each on 16 vCPUs (AMD EPYC, Intel Xeon).", "HSE06-D3(BJ) single point in our DFT code, with a search for lower electronic states, 2 runs (73 to 79 atoms): 26 to 35 s each on one H100.", "rev-vdW-DF2 single point of a molecule in our DFT code, with a search for lower electronic states (6 atoms): 19 s on 8 vCPUs (AMD EPYC).", "RPBE single point of a molecule in our DFT code, with a search for lower electronic states (6 atoms): 10 s on 8 vCPUs (AMD EPYC).", "HSE06-D3(BJ) single point of a molecule in our DFT code, with a search for lower electronic states (6 atoms): 19 s on 8 vCPUs (AMD EPYC).", "rev-vdW-DF2 single points on 3 structures in our DFT code, with a search for lower electronic states (79 atoms): 632 s on 16 vCPUs (AMD EPYC).", "RPBE single points on 3 structures in our DFT code, with a search for lower electronic states (79 atoms): 372 s on 16 vCPUs (AMD EPYC).", "HSE06-D3(BJ) single points on 3 structures in our DFT code, with a search for lower electronic states (79 atoms): 83 s on one H100.", "r²SCAN+rVV10 force constants by finite differences in our DFT code, 4 runs (73 to 79 atoms): 1,740 to 9,153 s each on 16 vCPUs (AMD EPYC, Intel Xeon).", "r²SCAN+rVV10 force constants by finite differences in our DFT code (6 atoms): 101 s on 8 vCPUs (AMD EPYC)."]}